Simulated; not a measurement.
{"formula": "BaNi2V2O8", "space_group": "R-3", "property": "electric field gradients and quadrupole couplings", "method": {"name": "r²SCAN+U (U = 2.4 eV on Ni and 1 eV on V)", "program": "our DFT code", "known_error": "In our tests on 74 crystals, none a known magnet or with a U, 83 quadrupole couplings lay typically 10% from the measured ones, but small ones can be far off, and in four salts with nearly degenerate d orbitals Fe's Mössbauer splittings were mostly 1.6 to 3 times too large."}, "notes": ["The gradients are for atoms at rest. Vzz is the tensor's principal value of largest size. A coupling is the size of eQVzz/h, for the isotope's tabulated quadrupole moment Q (Stone, IAEA, INDC(NDS)-0833, 2021). A site's number counts its element's sites in the structure's order.", "The gradient at Ni is less sure than the known error says. In our repeats of gradients over 0.3 × 10²¹ V/m² that passed our other checks, our DFT code's and VASP's sizes differed by over a quarter at 17 of 48 sites of Ni and 12 of 44 of Ir, against 4% of all others.", "The gradients are those of the magnetic state, whose order, uneven filling of the orbitals or slight distortion can give a site a gradient or an asymmetry that the structure's symmetry forbids. Where it makes a site's atoms differ, the largest is given. An NQR line leaves out the hyperfine field of that order, which would split it.", "The remaining notes are on the crystal's structure and ground state.", "In our tests on oxides of divalent Mn or Ni, the gap in r²SCAN with a U was mostly too narrow, by up to 1.8 eV.", "r²SCAN+U can choose the wrong magnetic order, or give one to a crystal that really has none."], "caution": "Some of these results are doubtful; see the notes after them.", "structure": {"cell": {"a": 5.021, "c": 22.643}, "sites": [["Ba", "3a", 0, 0, 0], ["Ni", "6c", 0, 0, 0.1694], ["V", "6c", 0, 0, 0.425], ["O", "6c", 0, 0, 0.3516], ["O", "18f", 0.0028, 0.3448, 0.781]], "relaxed_in": "r²SCAN+U (U = 2.4 eV on Ni and 1 eV on V)", "starting_structure": "a measured one from the Crystallography Open Database"}, "values": {"sites": {"Ba": {"Vzz_1e21_V_per_m2": 4.07, "asymmetry": 0.0, "isotope": "137Ba", "quadrupole_coupling_size_MHz": 23.2, "highest_NQR_line_MHz": 11.6}, "Ni": {"Vzz_1e21_V_per_m2": 0.33, "asymmetry": 0.0, "isotope": "61Ni", "quadrupole_coupling_size_MHz": 1.3, "highest_NQR_line_MHz": 0.651}, "V": {"Vzz_1e21_V_per_m2": -0.26, "asymmetry": 0.0, "Vzz_axis": "along c (towards a neighbouring O)", "isotope": "51V", "quadrupole_coupling_size_MHz": 0.325, "highest_NQR_line_MHz": 0.07}, "O1": {"Vzz_1e21_V_per_m2": 1.23, "asymmetry": 0.0, "isotope": "17O", "quadrupole_coupling_size_MHz": 0.764, "highest_NQR_line_MHz": 0.229}, "O2": {"Vzz_1e21_V_per_m2": -3.67, "asymmetry": 0.81, "isotope": "17O", "quadrupole_coupling_size_MHz": 2.27, "highest_NQR_line_MHz": 0.62}}}, "ground_state": {"method": "r²SCAN+U", "program": "our DFT code", "energy_above_hull_meV_per_atom": 0, "magnetic_order": "antiferromagnetic"}, "notes_on_the_results": {"notes": ["By Löwdin's projections, V's d orbitals hold 3.26 electrons, and dxy + dx²−y² − (dxz + dyz)/2 − dz² is −0.13, with z along the axis of Vzz. These counts move charge from anions to cations, so they compare only between sites with like neighbours, and to about 0.03 electron. A positive imbalance makes Vzz more positive, but uneven p orbitals, which aren't counted, often outweigh it.", "Where the asymmetry is near 1, Vzz's sign and axis say little."]}, "run_times": {"this_property": ["Our DFT code, r²SCAN+U single point with electric field gradients (13 atoms, 256 k-points, spin-polarised): 15 s on 16 vCPUs (AMD EPYC).", "Our DFT code, r²SCAN+U single point (13 atoms, 256 k-points, spin-polarised): 21 s on 16 vCPUs (AMD EPYC).", "Together these used 9.6 vCPU-minutes."]}}